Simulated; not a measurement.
{"material": "Ga(010) on ThO₂(111) (fluorite structure)", "family": "metal films on oxides and halides", "design": {"metal": "Ga(010)", "substrate": "ThO2(111)"}, "interface": "Ga(010) on ThO₂(111) (fluorite structure)", "metal_structure": "α-gallium", "model": "A clean film on a clean face, at 0 K. It is strained to a common cell with at least six of its atoms to a layer, and never to a smaller one or a multiple of that, even where the two lattices match, so it usually meets the face at many different sites. The work of adhesion is the work to part them, or twice the metal's surface energy if that is less. The contact angle follows from it by the Young–Dupré equation.", "method": "r²SCAN+rVV10 with PAW at 450 eV, in the DFT code. The learned potential PET-MAD searched for the face's reconstruction and the film's placing, and DFT relaxed the lowest that it found, with the ceramic's lower half held and the film's outer layers rigid. There is no dipole correction. Each material's crystal and surface energy, and an insulator's band edges, were calculated once beforehand, and aren't among this design's timed runs.", "check_against_measurements": {"summary": "The work of adhesion was compared with published wetting, mostly read at second hand (Harding 1970, Ogino 1973, Li 1992, Gladkikh 2015, and others). Nearly all is of liquid drops, whose works were divided by 0.78, the median ratio of the liquids' measured tensions to the calculated surface energies. On 46 pairs, changes were 0.73 J/m² off, against 0.84 for predicting none, but changes of substrate alone were no better than predicting none, and Fe, Co and Ni on silica came out about 1 J/m² too low. So the least change is supported only for a change of metal. A single contact angle, fitted to all pairs, does better, at 0.60. Pairs that reacted in the laboratory were left out, though some are allowed here, such as Ti on MgO. The angle was not scored, and the height and the barrier are unchecked. Three pairs that were found later, on Y₂O₃ and BaTiO₃, were missed by 0.4 to 0.6 J/m², and leave those figures nearly as they are. Only 16 of the listed crystals were compared, so the rest are unchecked, as are films of Sb, Bi and compounds.", "properties": {"work of adhesion": {"bar": "missed, with an error in a change of 0.73 J/m² where at most 0.45 was allowed, and 73% of signs right where 80% were needed", "least_change_taken_as_resolved": "0.8 J/m²"}}, "failed": {"a work of adhesion's change between two substrates": "an error in a change of 0.68 J/m², against a bar of 0.45 and 0.60 for predicting no change"}}, "warnings": ["To fit the cell, the film is strained by over 7% in one direction, far more than a thick film would hold. The work to part is that strained film's, while the metal's surface energy, which sets the contact angle and caps the work of adhesion, is the unstrained one."], "caution": "Some of these results are doubtful; see the notes after them.", "work_of_adhesion_J_per_m2": 0.56, "work_to_part_J_per_m2": 0.56, "work_to_part_before_sides_relax_J_per_m2": 0.79, "work_to_part_by_PET_MAD_J_per_m2": 0.57, "given_back_as_sides_relax_J_per_m2": {"film": 0.13, "ceramic": 0.1}, "contact_angle_degrees": 125, "metal_surface_energy_J_per_m2": 1.32, "ceramic_surface_energy_mean_of_both_faces_J_per_m2": 1.17, "first_layer_above_highest_ceramic_atom_angstrom": 2.52, "first_layer_to_nearest_ceramic_atom": {"Ga–O": {"least_angstrom": 1.89, "mean_angstrom": 3.19, "film_atoms": 8, "film_atoms_near_the_least": 1, "near_means_within_angstrom": 0.35}, "Ga–Th": {"least_angstrom": 3.41, "mean_angstrom": 3.72, "film_atoms": 8, "film_atoms_near_the_least": 7, "near_means_within_angstrom": 0.35}}, "in_the_top_angstrom_of_a_cell_of_the_bare_face": "1 O and 1 Th", "area_angstrom2": 81.1, "film_principal_strains": [0.0811, -0.0639], "angle_as_laid_between_film_shortest_in_plane_bond_and_face_shortest_repeat_degrees": 13.3, "k_mesh": [4, 2, 1], "electron_barrier_with_HSE06_edges_eV": 2.92, "ceramic_HSE06_gap_on_its_mesh_eV": 6.26, "barrier_range_over_the_middle_atoms_eV": 0.22, "barrier_definition": "The bulk's HSE06 conduction edge, lined up on the electrostatic potential at the slab's middle atoms, less the slab's r²SCAN+rVV10 Fermi level. The range is the span of those atoms' line-ups. That span is between single sites of a thin, relaxed slab, and isn't the mean's error. In 173 test designs the innermost atoms alone moved the mean by at most about 0.25 eV.", "bulk_HSE06_and_r2SCAN_edges_seconds_on_16_CPUs": 8, "crystals": ["Ga is indexed in Cmce, with a = 4.461 Å, b = 7.564 Å, c = 4.491 Å, as DFT relaxed it."], "structure_relaxed_by_PET_MAD": {"cell_angstrom": [[5.926, 3.421, 0.0], [-5.926, 10.264, 0.0], [0.0, 0.0, 30.982]], "elements": ["O", "O", "O", "O", "O", "O", "Th", "Th", "Th", "Th", "Th", "Th", "O", "O", "O", "O", "O", "O", "O", "O", "O", "O", "O", "O", "Th", "Th", "Th", "Th", "Th", "Th", "O", "O", "O", "O", "O", "O", "O", "O", "O", "O", "O", "O", "Th", "Th", "Th", "Th", "Th", "Th", "O", "O", "O", "O", "O", "O", "Ga", "Ga", "Ga", "Ga", "Ga", "Ga", "Ga", "Ga", "Ga", "Ga", "Ga", "Ga", "Ga", "Ga", "Ga", "Ga", "Ga", "Ga", "Ga", "Ga", "Ga", "Ga", "Ga", "Ga", "Ga", "Ga", "Ga", "Ga", "Ga", "Ga", "Ga", "Ga", "Ga", "Ga", "Ga", "Ga", "Ga", "Ga", "Ga", "Ga", "Ga", "Ga", "Ga", "Ga", "Ga", "Ga", "Ga", "Ga"], "positions_angstrom": [[-0.001, 9.124, 5.5], [-3.952, 9.124, 5.5], [1.974, 5.703, 5.5], [-1.977, 5.703, 5.5], [3.949, 2.282, 5.5], [-0.001, 2.282, 5.5], [-1.977, 7.984, 6.263], [-0.002, 11.405, 6.263], [-0.002, 4.563, 6.263], [1.973, 7.984, 6.263], [1.973, 1.142, 6.263], [3.948, 4.563, 6.263], [1.974, 10.264, 7.082], [-1.977, 10.264, 7.082], [3.949, 6.842, 7.082], [-0.001, 6.842, 7.082], [5.924, 3.421, 7.082], [1.974, 3.421, 7.082], [-1.975, 7.982, 8.637], [-0.0, 11.404, 8.637], [-0.0, 4.561, 8.637], [1.975, 7.982, 8.637], [-3.951, 11.404, 8.637], [3.95, 4.561, 8.637], [-3.95, 6.842, 9.46], [-1.975, 10.264, 9.46], [-1.975, 3.421, 9.46], [-0.0, 6.842, 9.46], [0.0, 0.0, 9.46], [1.975, 3.421, 9.46], [-0.02, 9.129, 10.283], [-3.956, 9.112, 10.262], [1.974, 5.681, 10.289], [-1.982, 5.698, 10.289], [-1.94, 12.57, 10.294], [-0.014, 2.286, 10.28], [-3.966, 6.852, 11.811], [-2.035, 10.304, 11.822], [-1.969, 3.403, 11.823], [-0.008, 6.832, 11.818], [0.062, 0.034, 11.851], [1.976, 3.345, 11.838], [-0.01, 9.1, 12.683], [-3.945, 9.062, 12.662], [1.961, 5.698, 12.699], [-1.986, 5.695, 12.687], [4.011, 2.309, 12.663], [-0.047, 2.325, 12.684], [-1.991, 7.988, 13.284], [-0.01, 11.391, 13.34], [-0.008, 4.556, 13.319], [1.973, 7.983, 13.269], [2.017, 1.15, 13.559], [3.946, 4.551, 13.347], [0.024, 15.894, 16.562], [-1.946, 25.384, 16.931], [-2.488, 20.438, 16.168], [1.773, 19.775, 16.123], [-1.705, 17.877, 16.36], [1.921, 14.646, 15.447], [-4.22, 22.447, 16.269], [0.084, 21.942, 15.995], [-0.452, 13.54, 17.841], [-1.756, 22.62, 17.783], [-3.858, 18.447, 17.844], [1.151, 17.753, 17.835], [3.611, 18.917, 17.883], [-3.824, 24.043, 18.394], [0.556, 24.085, 17.764], [-0.382, 19.936, 17.848], [-1.998, 16.196, 20.276], [2.447, 15.34, 20.276], [-4.96, 21.328, 20.276], [-0.516, 20.472, 20.276], [0.713, 17.179, 20.276], [-0.768, 26.588, 20.276], [-2.25, 22.311, 20.276], [2.195, 21.456, 20.276], [3.187, 17.479, 21.7], [-4.22, 23.466, 21.7], [0.224, 22.61, 21.7], [-1.257, 18.334, 21.7], [-0.027, 15.041, 21.7], [-1.509, 24.449, 21.7], [-2.99, 20.173, 21.7], [1.454, 19.317, 21.7], [0.224, 15.768, 24.057], [-1.257, 25.176, 24.057], [-2.738, 20.9, 24.057], [1.706, 20.044, 24.057], [-1.509, 17.607, 24.057], [2.936, 16.751, 24.057], [-4.472, 22.739, 24.057], [-0.027, 21.883, 24.057], [-0.516, 13.63, 25.482], [-1.998, 23.038, 25.482], [-3.479, 18.762, 25.482], [0.965, 17.906, 25.482], [3.676, 18.89, 25.482], [-3.731, 24.877, 25.482], [0.713, 24.022, 25.482], [-0.768, 19.745, 25.482]]}, "structure_relaxed_by_DFT": {"cell_angstrom": [[5.926, 3.421, 0.0], [-5.926, 10.264, 0.0], [0.0, 0.0, 30.982]], "elements": ["O", "O", "O", "O", "O", "O", "Th", "Th", "Th", "Th", "Th", "Th", "O", "O", "O", "O", "O", "O", "O", "O", "O", "O", "O", "O", "Th", "Th", "Th", "Th", "Th", "Th", "O", "O", "O", "O", "O", "O", "O", "O", "O", "O", "O", "O", "Th", "Th", "Th", "Th", "Th", "Th", "O", "O", "O", "O", "O", "O", "Ga", "Ga", "Ga", "Ga", "Ga", "Ga", "Ga", "Ga", "Ga", "Ga", "Ga", "Ga", "Ga", "Ga", "Ga", "Ga", "Ga", "Ga", "Ga", "Ga", "Ga", "Ga", "Ga", "Ga", "Ga", "Ga", "Ga", "Ga", "Ga", "Ga", "Ga", "Ga", "Ga", "Ga", "Ga", "Ga", "Ga", "Ga", "Ga", "Ga", "Ga", "Ga", "Ga", "Ga", "Ga", "Ga", "Ga", "Ga"], "positions_angstrom": [[-0.001, 9.124, 5.5], [-3.952, 9.124, 5.5], [1.974, 5.703, 5.5], [-1.977, 5.703, 5.5], [3.949, 2.282, 5.5], [-0.001, 2.282, 5.5], [-1.977, 7.984, 6.263], [-0.002, 11.405, 6.263], [-0.002, 4.563, 6.263], [1.973, 7.984, 6.263], [1.973, 1.142, 6.263], [3.948, 4.563, 6.263], [1.974, 10.264, 7.082], [-1.977, 10.264, 7.082], [3.949, 6.842, 7.082], [-0.001, 6.842, 7.082], [5.924, 3.421, 7.082], [1.974, 3.421, 7.082], [-1.975, 7.982, 8.637], [-0.0, 11.404, 8.637], [-0.0, 4.561, 8.637], [1.975, 7.982, 8.637], [-3.951, 11.404, 8.637], [3.95, 4.561, 8.637], [-3.95, 6.842, 9.46], [-1.975, 10.264, 9.46], [-1.975, 3.421, 9.46], [0.0, 6.842, 9.46], [0.0, 0.0, 9.46], [1.975, 3.421, 9.46], [-0.011, 9.135, 10.287], [-3.948, 9.116, 10.275], [1.975, 5.685, 10.293], [-1.982, 5.696, 10.279], [-1.934, 12.564, 10.296], [-0.006, 2.288, 10.281], [-3.948, 6.87, 11.838], [-2.022, 10.297, 11.86], [-1.95, 3.407, 11.836], [-0.012, 6.842, 11.827], [0.08, 0.04, 11.878], [1.99, 3.352, 11.854], [0.005, 9.116, 12.672], [-3.927, 9.066, 12.661], [1.971, 5.701, 12.675], [-1.966, 5.694, 12.653], [4.024, 2.322, 12.664], [-0.037, 2.331, 12.662], [-1.966, 7.984, 13.384], [0.004, 11.415, 13.391], [0.019, 4.566, 13.34], [1.985, 7.982, 13.266], [2.048, 1.185, 13.643], [3.963, 4.555, 13.38], [-0.194, 15.983, 16.4], [-2.393, 25.398, 17.306], [-2.965, 20.508, 15.873], [1.512, 19.956, 16.123], [-1.807, 17.942, 15.956], [1.734, 14.658, 15.492], [-4.594, 22.499, 16.156], [0.151, 22.114, 16.006], [-0.743, 13.634, 17.599], [-1.968, 22.505, 17.552], [-3.643, 18.737, 17.804], [0.883, 17.94, 17.706], [3.415, 19.127, 17.689], [-4.212, 23.668, 18.542], [0.251, 24.138, 17.687], [-0.966, 19.902, 17.694], [-2.059, 16.138, 20.115], [2.385, 15.282, 20.115], [-5.022, 21.27, 20.115], [-0.578, 20.414, 20.115], [0.652, 17.121, 20.115], [-0.83, 26.53, 20.115], [-2.311, 22.253, 20.115], [2.133, 21.398, 20.115], [3.126, 17.421, 21.54], [-4.282, 23.408, 21.54], [0.163, 22.552, 21.54], [-1.319, 18.276, 21.54], [-0.089, 14.983, 21.54], [-1.571, 24.391, 21.54], [-3.052, 20.115, 21.54], [1.392, 19.259, 21.54], [0.163, 15.71, 23.897], [-1.319, 25.118, 23.897], [-2.8, 20.842, 23.897], [1.644, 19.987, 23.897], [-1.57, 17.549, 23.897], [2.874, 16.694, 23.897], [-4.533, 22.681, 23.897], [-0.089, 21.825, 23.897], [-0.578, 13.572, 25.322], [-2.059, 22.98, 25.322], [-3.541, 18.704, 25.322], [0.904, 17.848, 25.322], [3.614, 18.832, 25.322], [-3.793, 24.819, 25.322], [0.652, 23.964, 25.322], [-0.83, 19.687, 25.322]]}, "notes_on_the_results": {"warnings": ["The first layer's atoms have moved sideways against one another by 0.9 Å in rms, so that layer has turned or rearranged under the rest of the film, and the results are for that structure. In PET-MAD this placing takes 0.57 J/m² to part, against a median of 0.54 for all 16.", "The ceramic's top, from which the height is taken, is at its highest O, and 0.22 Å above the bare face's. Of the atoms in its outer 1 Å, 1 of 6 O has risen by 0.22 Å and 1 of 6 O has sunk by 0.15 Å. The rest have kept their heights within 0.1 Å.", "Ga(010) is a costly face of α-Ga (1.32 J/m², against 0.75 for (100) by the same method), so it overstates how strongly gallium can hold."]}, "run_times": ["search of a film's placings with PET-MAD (102 atoms): 100 s on 16 vCPUs (AMD EPYC).", "r²SCAN+rVV10 relaxation of a slab, 5 runs (48 to 102 atoms): 44 to 977 s each on 16 vCPUs (AMD EPYC, Intel Xeon).", "r²SCAN+rVV10 levels of a slab (102 atoms): 56 s on 16 vCPUs (AMD EPYC)."]}